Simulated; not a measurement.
{"material": "amorphous Ge₂₁Si₅Te₇₄", "family": "chalcogenide glasses", "design": {"Ge": 21, "As": 0, "Sb": 0, "Si": 5, "Ga": 0, "chalcogens": {"Te": 100}}, "nominal_atomic_percent": {"Ge": 21, "Si": 5, "Te": 74.0}, "method": "A learned potential (a NEP fitted to r²SCAN-D3) cooled 16 melts of about 400 atoms from 1400 K at 0.5 K/ps in LAMMPS. The melts were cooled under 0.1 GPa, which was then released. The densities and neighbours are the potential's, at 300 K, over the 16 that stayed amorphous. The mean coordination counts an atom's neighbours, which lie within 1.18 times the sum of the covalent radii. The neighbours are counted in the same way. The rest are means over small cells, which the potential quenched faster. r²SCAN-D3 in the DFT code relaxed the atoms without spin, in a cell whose volume the potential had set, and HSE06 was run on the result. A gap lies between a cell's highest filled and lowest empty levels at Γ. The gap without tail states leaves about four orbitals per hundred atoms out of each band. The formation energy is from the elements' crystals, with no correction. The quench is many orders of magnitude faster than any real melt's, and the glass has no hydrogen or pores, so a deposited film may be denser or lighter. This composition may crystallise or unmix when it is really melted. In tests r²SCAN-D3 lowered the potential's resting cells by 20 to 75 meV/atom, so the potential's structures are approximate.", "check_against_measurements": {"summary": "This method's density was compared with 44 bulk chalcogenide glasses. It was 5% low on average and 12% low at worst, and a change between any two was off by 4.4% (root mean square). Between like glasses of one series it did no better than keeping the volume of an atom constant. The error follows the composition, for a reason that is unchecked. Ge–As–Se glasses with at most 25% Ge and at least 60% Se were 6 to 10% too light and GeS₂ 12%, while selenides with 33 to 40% Ge were within 2%, glasses with Ga within about 3%, and tellurides 0 to 5% too light. The number density is the same quantity over the known mean mass, so it has the same errors. No deposited film was compared, and nor was any gap, formation energy or coordination number.", "properties": {"density": {"bar": "met", "least_change_taken_as_resolved": "13%"}, "number density": {"bar": "met", "least_change_taken_as_resolved": "13%"}}}, "density_g_per_cm3": {"mean": 5.185, "standard_error": 0.008}, "atoms_per_nm3": {"mean": 28.11, "standard_error": 0.043}, "mean_coordination": {"mean": 2.638, "standard_error": 0.007}, "formation_energy_ev_per_atom": {"mean": 0.057, "standard_error": 0.001}, "r2scan_gap_ev": {"mean": 0.553, "standard_error": 0.041}, "r2scan_gap_without_tail_states_ev": {"mean": 0.988, "standard_error": 0.029}, "hse06_gap_ev": {"mean": 0.848, "standard_error": 0.055}, "hse06_gap_without_tail_states_ev": {"mean": 1.338, "standard_error": 0.033}, "each_glass_density_g_per_cm3": [5.216, 5.186, 5.186, 5.133, 5.162, 5.172, 5.211, 5.237, 5.208, 5.206, 5.2, 5.14, 5.211, 5.187, 5.13, 5.177], "neighbours": {"Ge": {"Ge": {"number": 0.189, "distance_angstrom": 2.534}, "Si": {"number": 0.022, "distance_angstrom": 2.432}, "Te": {"number": 3.679, "distance_angstrom": 2.666}}, "Si": {"Ge": {"number": 0.094, "distance_angstrom": 2.432}, "Si": {"number": 0.087, "distance_angstrom": 2.36}, "Te": {"number": 3.819, "distance_angstrom": 2.538}}, "Te": {"Ge": {"number": 1.044, "distance_angstrom": 2.666}, "Si": {"number": 0.258, "distance_angstrom": 2.538}, "Te": {"number": 0.889, "distance_angstrom": 2.878}}}, "small_cells": {"asked": 6, "relaxed": 6, "with_hse06": 6, "whose_relaxation_ended_early": 0, "with_crystalline_order": 0}, "run_times": ["a learned potential's quench at 0.5 K/ps in LAMMPS, 4 melts to a run, 4 runs (400 atoms): 5,563 to 5,951 s each on 4 vCPUs (AMD EPYC).", "a learned potential's quench of 6 small cells in LAMMPS (81 atoms): 162 s on 4 vCPUs (AMD EPYC).", "r²SCAN-D3 relaxation, 6 runs (80 to 81 atoms): 363 to 469 s each on 16 vCPUs (Intel Xeon).", "r²SCAN-D3 single point, 6 runs (80 to 81 atoms): 15 to 30 s each on 16 vCPUs (Intel Xeon).", "HSE06 single point, 6 runs (80 to 81 atoms): 40 to 90 s each on 16 vCPUs (Intel Xeon)."]}